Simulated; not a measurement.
{"material": "amorphous Si₈₉Na₁₁ oxide", "family": "silicate glasses and oxynitrides", "design": {"base": "Si", "second": "Na", "second_percent": 11, "third": null, "third_percent": 0, "fourth": null, "fourth_percent": 0, "nitrogen": 0}, "nominal_atomic_percent": {"Na": 3.88, "O": 64.73, "Si": 31.39}, "method": "One cell of this glass, which learned potentials quenched from the melt and DFT then relaxed. One cell's values scatter about the glass's. Springs kept the hot anions from pairing. So fast a quench leaves more disorder than a real glass has, and the composition may really crystallise or unmix. VASP then calculated the cells in r²SCAN+rVV10 at one k-point, without spin. A cell counts as relaxed if no force is over 0.15 eV/Å. A learned potential proposes how the ions follow a strain or a field, and directions in which it slides are pinned. That can leave one cell's modulus a fifth too high. The moduli are Voigt's averages, an upper bound. Neighbours are counted within 1.32 times the cation's usual distance to its three nearest anions, and their means are over the cations. The mean bond length averages each kind of bond's median. The formation energy is from the elements' crystals and molecules, whose runs had their own cutoff and k-meshes, with no correction. The electrons' responses are plain r²SCAN's. The spectrum is of independent electrons on a finer mesh, with the empty bands raised by HSE06's shift. Tauc's line is fitted where α is 30,000 to 200,000 per cm, and no gap is given where it ends well below the cells' lowest transitions. The index is at 633 nm, from ε∞ in a finite field, with that spectrum's dispersion.", "check_against_measurements": {"summary": "Against measurements on dense films and bulk glasses of oxides and oxynitrides, this method's mean error, and its root-mean-square error in a change, were: density 1% low and 5% (45 cases); Young's modulus 18% low and 21% (29 cases); index 1% high and 3% (34 cases); dielectric constant κ 3% low and 37% (76 cases); Tauc gap 13% low and 23% (31 cases, and 1 with no value). Over amorphous materials of all sorts, they were 1% high and 2% for 50 bond lengths, and 1% high and 13% for 53 coordination numbers. No formation energy or thermal conductivity was compared.", "properties": {"density": {"bar": "met", "least_change_taken_as_resolved": "12%"}, "Young's modulus": {"bar": "missed, with an error in a change of 21% (23% among films), against a bar of 11% and 64% for predicting no change", "least_change_taken_as_resolved": "26%"}, "refractive index": {"bar": "missed, with an error in a change of 4.1% among films, against a bar of 3.5% and 19% for predicting no change", "least_change_taken_as_resolved": "7%"}, "dielectric constant κ": {"bar": "missed, with an error in a change of 37% (45% among films), against a bar of 15% and 90% for predicting no change", "least_change_taken_as_resolved": "45%"}, "Tauc gap": {"bar": "missed, with an error in a change of 23%, against a bar of 9% and 39% for predicting no change", "least_change_taken_as_resolved": "26%"}, "mean bond length": {"bar": "missed, with an error in a change of 2.7% among films, against a bar of 2% and 22% for predicting no change", "least_change_taken_as_resolved": "4%"}, "mean coordination number": {"bar": "missed, with an error in a change of 13% (15% among films), against a bar of 10% and 69% for predicting no change", "least_change_taken_as_resolved": "17%"}}}, "atoms_in_the_cell": {"Na": 4, "O": 66, "Si": 32}, "density_g_per_cm3": 2.434, "youngs_modulus_gpa": 76.865, "mean_coordination": 4.222, "mean_bond_length_angstrom": 1.743, "formation_energy_ev_per_atom": -2.937, "bulk_modulus_gpa": 41.211, "shear_modulus_gpa": 32.32, "failures": [], "structure_from_the_learned_potential": {"cubic_cell_side_angstrom": 11.207, "positions_angstrom": {"Na": [[3.32, 2.437, 10.909], [5.612, 11.145, 4.492], [2.676, 4.887, 2.555], [6.721, 5.97, 3.128]], "O": [[6.66, 7.155, 1.143], [8.231, 7.842, 3.74], [1.703, 6.76, 5.786], [8.371, 2.765, 3.106], [9.514, 9.13, 2.12], [5.206, 7.932, 9.284], [5.052, 3.239, 6.285], [8.878, 10.057, 4.574], [1.041, 8.65, 1.964], [2.269, 0.228, 5.489], [7.697, 8.892, 9.587], [6.494, 5.378, 5.439], [3.903, 3.071, 1.682], [0.972, 2.037, 4.19], [2.309, 0.429, 0.213], [6.924, 6.773, 7.616], [6.543, 5.878, 10.076], [4.315, 8.105, 2.032], [6.638, 9.322, 2.644], [3.545, 10.748, 9.45], [9.954, 10.089, 8.969], [9.725, 7.549, 8.759], [9.845, 3.377, 0.232], [2.895, 9.067, 0.358], [5.8, 9.452, 0.1], [7.629, 2.006, 0.787], [8.894, 5.411, 3.587], [4.086, 3.117, 8.72], [7.856, 3.588, 9.865], [8.151, 0.053, 2.557], [2.314, 7.12, 3.219], [9.828, 0.398, 6.464], [3.841, 5.347, 5.302], [2.37, 4.757, 7.433], [0.659, 2.024, 1.332], [6.574, 2.257, 8.163], [8.475, 9.343, 7.015], [7.959, 4.38, 7.347], [10.058, 3.51, 4.972], [8.918, 6.438, 5.907], [0.866, 9.865, 7.229], [3.505, 9.736, 6.958], [10.739, 4.0, 2.582], [1.94, 0.172, 2.779], [1.428, 4.316, 5.058], [10.894, 7.223, 4.211], [7.552, 4.668, 0.963], [1.117, 4.383, 0.611], [10.617, 8.404, 11.144], [8.981, 6.42, 11.013], [9.284, 2.293, 8.168], [7.132, 0.271, 5.986], [3.715, 1.73, 3.983], [1.678, 9.071, 4.884], [5.284, 3.9, 3.733], [0.341, 6.21, 10.132], [4.684, 5.602, 8.231], [4.407, 0.927, 7.36], [11.16, 10.789, 1.028], [2.745, 4.96, 9.984], [0.269, 0.848, 8.563], [5.793, 10.281, 8.565], [5.998, 1.572, 2.799], [2.388, 6.608, 0.742], [1.19, 9.842, 9.787], [0.323, 2.516, 6.737]], "Si": [[2.521, 10.243, 10.583], [1.187, 0.526, 1.388], [7.933, 3.109, 8.341], [11.15, 3.426, 1.15], [0.271, 10.441, 8.63], [1.289, 7.566, 4.412], [8.223, 3.371, 0.189], [6.123, 9.206, 9.734], [10.876, 9.214, 1.306], [10.476, 1.497, 7.445], [3.464, 4.624, 8.596], [5.794, 8.554, 1.486], [5.079, 2.351, 7.624], [9.307, 6.843, 4.357], [7.631, 5.754, 6.576], [8.289, 9.559, 3.131], [2.601, 7.987, 1.665], [2.345, 5.318, 5.925], [1.618, 5.644, 10.938], [8.484, 10.695, 6.01], [5.18, 4.444, 5.245], [0.383, 3.094, 5.251], [4.698, 2.565, 2.925], [4.314, 10.672, 8.034], [5.851, 6.551, 8.8], [2.239, 1.045, 4.108], [8.912, 8.956, 8.494], [9.437, 3.891, 3.537], [2.066, 9.975, 6.16], [7.582, 1.505, 2.352], [10.216, 7.148, 10.254], [7.447, 6.106, 0.179]]}}, "structure_relaxed_by_dft": {"cubic_cell_side_angstrom": 11.177, "positions_angstrom": {"Na": [[3.329, 2.429, 10.843], [5.595, 11.01, 4.377], [2.689, 4.869, 2.534], [6.677, 5.969, 3.117]], "O": [[6.681, 7.167, 1.142], [8.197, 7.838, 3.74], [1.67, 6.724, 5.768], [8.286, 2.765, 3.179], [9.468, 9.115, 2.085], [5.173, 7.935, 9.287], [5.045, 3.228, 6.243], [8.948, 10.014, 4.572], [1.029, 8.606, 1.956], [2.287, 0.217, 5.448], [7.686, 8.849, 9.578], [6.485, 5.373, 5.43], [3.903, 3.092, 1.634], [0.897, 1.99, 4.178], [2.3, 0.449, 0.168], [6.88, 6.793, 7.601], [6.524, 5.872, 10.059], [4.321, 8.077, 2.032], [6.616, 9.321, 2.662], [3.564, 10.708, 9.41], [9.936, 10.049, 8.951], [9.698, 7.509, 8.709], [9.808, 3.387, 0.222], [2.904, 9.083, 0.394], [5.799, 9.466, 0.116], [7.624, 1.992, 0.83], [8.84, 5.407, 3.596], [4.108, 3.085, 8.682], [7.77, 3.552, 9.864], [8.122, 0.064, 2.614], [2.309, 7.081, 3.198], [9.775, 0.424, 6.479], [3.835, 5.349, 5.297], [2.363, 4.725, 7.414], [0.66, 2.033, 1.303], [6.591, 2.222, 8.086], [8.439, 9.327, 7.001], [7.937, 4.408, 7.376], [10.015, 3.526, 5.014], [8.896, 6.445, 5.912], [0.862, 9.852, 7.188], [3.505, 9.681, 6.927], [10.659, 3.944, 2.61], [1.947, 0.178, 2.741], [1.447, 4.272, 5.019], [10.854, 7.201, 4.182], [7.519, 4.662, 0.988], [1.08, 4.436, 0.688], [10.588, 8.364, 11.095], [8.981, 6.361, 10.97], [9.297, 2.334, 8.19], [7.093, 0.232, 5.884], [3.649, 1.802, 3.96], [1.679, 9.034, 4.854], [5.27, 3.918, 3.698], [0.367, 6.18, 10.066], [4.654, 5.592, 8.237], [4.399, 0.908, 7.304], [11.136, 10.753, 0.995], [2.724, 4.858, 9.978], [0.277, 0.841, 8.571], [5.809, 10.26, 8.529], [5.94, 1.556, 2.799], [2.428, 6.607, 0.694], [1.217, 9.775, 9.74], [0.352, 2.501, 6.735]], "Si": [[2.533, 10.218, 10.541], [1.186, 0.534, 1.352], [7.916, 3.111, 8.334], [11.1, 3.429, 1.165], [0.283, 10.4, 8.607], [1.278, 7.533, 4.386], [8.184, 3.362, 0.209], [6.118, 9.2, 9.72], [10.841, 9.179, 1.284], [10.46, 1.506, 7.455], [3.454, 4.58, 8.58], [5.794, 8.55, 1.492], [5.086, 2.324, 7.57], [9.27, 6.834, 4.356], [7.605, 5.765, 6.58], [8.283, 9.542, 3.143], [2.604, 7.963, 1.657], [2.335, 5.289, 5.907], [1.624, 5.62, 10.908], [8.468, 10.664, 5.981], [5.171, 4.444, 5.219], [0.373, 3.076, 5.245], [4.665, 2.583, 2.901], [4.324, 10.627, 7.989], [5.816, 6.551, 8.794], [2.207, 1.051, 4.079], [8.89, 8.923, 8.472], [9.37, 3.882, 3.58], [2.07, 9.941, 6.126], [7.536, 1.507, 2.395], [10.204, 7.104, 10.202], [7.442, 6.093, 0.183]]}}, "run_times": ["melt and quench on the learned potential PET-MAD-S 1.6 (with VASP's single points, to correct its pressure), 4 runs (99 to 102 atoms): 3,911 to 7,192 s each on 4 vCPUs (AMD EPYC, Intel Xeon).", "r²SCAN+rVV10 relaxation in VASP, 6 runs (99 to 102 atoms): 527 to 1,505 s each on 16 vCPUs (AMD EPYC, Intel Xeon).", "r²SCAN response to a field in VASP, 4 runs (99 to 102 atoms): 1,385 to 2,075 s each on 16 vCPUs (AMD EPYC).", "r²SCAN response to a field in VASP (again, by damped steps, as the Born charges had missed their sum rule), 3 runs (99 to 102 atoms): 953 to 2,280 s each on 16 vCPUs (AMD EPYC, Intel Xeon).", "r²SCAN+rVV10 force constants in VASP, 4 runs (99 to 102 atoms): 1,173 to 1,344 s each on 16 vCPUs (AMD EPYC, Intel Xeon).", "r²SCAN+rVV10 elastic constants in VASP, 6 runs (99 to 102 atoms): 1,652 to 2,419 s each on 16 vCPUs (AMD EPYC, Intel Xeon).", "HSE06 levels in VASP, 4 runs (99 to 102 atoms): 138 to 182 s each on 16 vCPUs (AMD EPYC, Intel Xeon).", "r²SCAN optical spectrum in VASP, 4 runs (99 to 102 atoms): 458 to 611 s each on 16 vCPUs (AMD EPYC, Intel Xeon).", "melt and quench on the learned potential PET-MAD-S 1.6, 2 runs (102 atoms): 3,162 to 3,331 s each on 4 vCPUs (Intel Xeon)."]}